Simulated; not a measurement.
{"title": "C₂H₂(g) → C₂H₂*, at neighbouring atoms of two dimers in one row (bare Ge and bare Ge) on Ge(001)-2×1", "sort": "addition to dangling bonds", "process": "epitaxy on Ge from the vapour, or its doping, pretreatment or contamination", "equation": "C₂H₂(g) → C₂H₂*", "surface": "Ge(001)-2×1: rows of dimers, eight to a cell. It is clean. The site is neighbouring atoms of two dimers in one row (Ge and Ge), which are bare. In the equation, * marks a group on the surface.", "molecules": ["acetylene"], "series": [{"series": "addition to dangling bonds, as the reaction changes (crystal: Ge; face: (001)-2×1; cover of the other sites: none; at neighbouring atoms of two dimers in one row (bare Ge and bare Ge))", "what_changes": "the reaction", "here": "C₂H₂(g) → C₂H₂*"}, {"series": "addition to dangling bonds, as the crystal changes (reaction: C₂H₂(g) → C₂H₂*; face: (001)-2×1; cover of the other sites: none; site: neighbouring atoms of two dimers in one row)", "what_changes": "the crystal", "here": "Ge, at neighbouring atoms of two dimers in one row (bare Ge and bare Ge)"}, {"series": "addition to dangling bonds, as the site changes (reaction: C₂H₂(g) → C₂H₂*; crystal: Ge; face: (001)-2×1; cover of the other sites: none)", "what_changes": "the site", "here": "at neighbouring atoms of two dimers in one row (bare Ge and bare Ge)"}], "method": {"slab": "The slab has 7 atomic layers, and was built at the bulk's r²SCAN+rVV10 lattice constants. Its lowest two layers are held, as is the underside's ending of H. The top's reconstruction and cover were chosen, and weren't tested against others. For this record DFT relaxed all but the 64 held atoms of the slab's 144 (Ge₁₁₂H₃₂), in a periodic cell of 16.00 by 16.00 Å at 90° (2.56 nm²) that is 25 Å high.", "dft": "Plane-wave PAW DFT in our DFT code, with a cutoff of 510 eV (around which the plane waves fade out), the single k-point (0.25, 0.25), Gaussian smearing of 0.02 eV and a dipole correction. Each gas is one molecule in a box, at the same cutoff. Structures were converged on r²SCAN+rVV10's own forces, to 0.03 eV/Å unless a doubt says otherwise, by our optimiser, in which a learned potential only chooses the next point. Each energy is then a single point with a search for lower electronic states, magnetic ones included. The values in HSE06-D3(BJ), rev-vdW-DF2 and RPBE are such single points on r²SCAN+rVV10's structures, and not those methods' own minima or saddles. RPBE has no dispersion term, so can put a state that dispersion binds, as it does a large adsorbed molecule, far too high.", "search": "Paths were searched with the potential PET-MAD (PET-MAD-S 1.6, learned from r²SCAN without spin), with D3(BJ) added. From 1 choice of reacting atoms it relaxed 95 poses with the bonds half made, tried to climb from 2 of them to saddles, and drove the bonds from 10 other starts, and found 10 paths, repeats included. One of the lowest paths was then tried in DFT. Each saddle has a negative curvature in DFT, and was followed down on both sides. A lower path, or another reaction altogether, may exist. Any barrier between the gas and the path's start wasn't searched for in DFT. For the product, DFT also began from a like step's form, with this step's elements put in and relaxed on a learned potential.", "zero_point_terms": "They are harmonic, from the vibrations of 11 atoms at and around the reacting bonds, with all the others held. Each is for r²SCAN+rVV10's own states, and needn't suit a method whose value is between others.", "warnings": "The optimiser's points go through the program's interface for dynamics, which can warn of a trajectory's energy whenever the search jumps to an unrelated structure. A real change of electronic state at a given structure shows against its single point, and is then listed as a doubt."}, "known_errors": ["This sort of step missed our check against measurements. Against the measured activation energy of acetylene's sticking on Si(001), with zero-point terms added and the lowest of our mechanisms, r²SCAN+rVV10 was 0.50 eV too low (311% of its size). On the same structures the error was 0.48 eV (302%) in HSE06-D3(BJ), 0.41 eV (255%) in rev-vdW-DF2, 0.01 eV (6%) in RPBE. An apparent activation energy of sticking is only a rough measure of the saddle's energy from the gas.", "In 94 random steps of this kind, a second search with two to four times the tries found a path more than 0.1 eV lower, or one with no barrier, in 6, where barriers averaged 1.0 eV. Six slower ones hadn't ended, and neither search can find a mechanism that wasn't among its routes.", "On our structures, mostly of non-metals, VASP's single points repeated 133 of r²SCAN+rVV10's barriers to 0.008 eV on average (1% of their mean size), and 159 reaction energies to 0.012 eV (1%). A finer k-mesh moved such values by under 0.01 eV on average (under 1%), and by 0.17 eV at most.", "Energies are electronic ones, extrapolated to no smearing, with no zero-point, thermal or entropy terms and no spin–orbit coupling. They hold for this slab and coverage, and the slab's size wasn't varied for this case."], "reacting_bonds": {"site_and_mechanism": "one C atom bonds to each site", "bonds_to_form": ["C145–Ge11", "C146–Ge15"]}, "outcome": "One saddle was found on the path.", "values": [{"quantity": "barrier", "definition": "The energy of the saddle less that of the path's start.", "eV": null}, {"quantity": "saddle's energy from the gas", "definition": "The energy of the saddle less that of the reactants apart. It's negative where the saddle lies below the gas's level.", "eV": null}, {"quantity": "reverse barrier", "definition": "The energy of the saddle less that of the path's end.", "eV": null}, {"quantity": "adsorption energy", "definition": "The energy of the path's start less that of the reactants apart. It's negative where the gas binds, before it reacts. Only places near the reacting sites were searched.", "eV": {"r²SCAN+rVV10": -0.53, "HSE06-D3(BJ)": -0.55, "rev-vdW-DF2": -0.4, "RPBE": 0.01}, "agreement": "The slab's 3 methods with dispersion agree on the sign, and span 0.15 eV, or 28% of r²SCAN+rVV10's value.", "zero_point_term_to_add_eV": {"r²SCAN+rVV10": 0.02}}, {"quantity": "reaction energy", "definition": "The energy of the path's end less that of the reactants apart. It's negative where the step releases energy. The product is the minimum in which this path ends, and may not be the lowest.", "eV": {"r²SCAN+rVV10": -0.26, "HSE06-D3(BJ)": -0.16, "rev-vdW-DF2": -0.08, "RPBE": 0.45}, "agreement": "The slab's 3 methods with dispersion agree on the sign, and span 0.18 eV, or 69% of r²SCAN+rVV10's value. RPBE, without dispersion, has the opposite sign to r²SCAN+rVV10.", "zero_point_term_to_add_eV": {"r²SCAN+rVV10": 0.1}}, {"quantity": "reaction energy to the lowest product found", "definition": "The same equation's energy, to the lowest product found, which DFT relaxed from a form that this or a like step had reached. This case's series take this value. In it Ge11 is bonded to C145, Ge27, Ge23 and Ge12; Ge15 is bonded to C146, Ge27, Ge31 and Ge16; C145 is bonded to H148, C146 and Ge11; C146 is bonded to H147, C145 and Ge15.", "eV": {"r²SCAN+rVV10": -1.81, "HSE06-D3(BJ)": -1.77, "rev-vdW-DF2": -1.52, "RPBE": -1.09}, "agreement": "The slab's 3 methods with dispersion agree on the sign, and span 0.29 eV, or 16% of r²SCAN+rVV10's value. RPBE, without dispersion, has the same sign as r²SCAN+rVV10."}], "notes": ["No rate is given, since the barrier or the vibrations that were calculated don't support one."], "states": {"about": "All of these are r²SCAN+rVV10's, unless a key names another method. An atom's number is its place in the cell, and a bonded neighbour is any atom within about 1.3 times the sum of the covalent radii, which at a saddle can be a mere contact. Energies count from the surface before the step, with any arriving gas far away. An imaginary wavenumber is from DFT's curvature along a direction that the optimiser's model gave, so its size is a lower limit. Stiff vibrations are the harmonic ones above 1300 cm⁻¹, of the atoms around the reacting bonds alone. Bader's charges are left out where their basins were doubtful, and on a slab with covalent bonds between like atoms, where their signs can mislead. Löwdin's are on another scale, and are too positive by the electrons that their orbitals miss, as their mean shows. A slab's gap and edges are those of the whole thin slab at its k-points, surface states and underside included, so they aren't the material's own. Those points omit Γ, so they can overstate even the slab's gap, and serve only to compare states. Where a molecule has no bound empty level, its LUMO is a state of its box. The dipole is the whole cell's, and is positive where its positive end is on top.", "in_order": [{"state": "the surface before the step", "is": "a minimum", "bonded_neighbours_Å": {"Ge11": "Ge27 2.44, Ge23 2.44, Ge12 2.53", "Ge15": "Ge27 2.53, Ge31 2.53, Ge16 2.53"}, "loewdin_charges_e": {"Ge11": 0.2, "Ge15": -0.09, "mean of all atoms": 0.03}, "gap_eV": {"r²SCAN+rVV10": 0.72, "HSE06-D3(BJ)": 1.07}, "band_edges_from_the_vacuum_eV": {"r²SCAN+rVV10": {"highest_filled": -5.14, "lowest_empty": -4.41}, "HSE06-D3(BJ)": {"highest_filled": -5.23, "lowest_empty": -4.15}}, "dipole_e_Å": -0.1}, {"state": "the arriving gas", "is": "a molecule of C₂H₂", "stiff_vibrations_per_cm": [2062, 3416, 3518], "bonded_neighbours_Å": {"C145": "H148 1.06, C146 1.20", "C146": "H147 1.06, C145 1.20"}, "loewdin_charges_e": {"C145": -0.16, "C146": -0.16, "mean of all atoms": 0.05}, "homo_lumo_gap_eV": {"r²SCAN+rVV10": 7.35, "HSE06-D3(BJ)": 7.76}}, {"state": "the path's start", "is": "a minimum", "energy_eV": -0.53, "lengths_Å": {"C145–Ge11": 2.47, "C146–Ge15": 4.13}, "stiff_vibrations_per_cm": [1960, 3346, 3447], "bonded_neighbours_Å": {"Ge11": "Ge27 2.46, Ge23 2.48, Ge12 2.61, C145 2.47, C146 2.47", "Ge15": "Ge16 2.52, Ge27 2.52, Ge31 2.52", "C145": "H148 1.07, C146 1.21, Ge11 2.47", "C146": "H147 1.07, C145 1.21, Ge11 2.47"}, "loewdin_charges_e": {"Ge11": 0.24, "Ge15": -0.13, "C145": -0.09, "C146": -0.1, "mean of all atoms": 0.03}, "gap_eV": {"r²SCAN+rVV10": 0.74, "HSE06-D3(BJ)": 1.09}, "dipole_e_Å": 0.21, "other_bonds_since_the_reactants": "Ge11–C146 formed"}, {"state": "the saddle", "is": "a saddle", "energy_eV": 0.26, "lengths_Å": {"C145–Ge11": 2.16, "C146–Ge15": 2.51}, "imaginary_wavenumber_per_cm": 242, "stiff_vibrations_per_cm": [1628, 3189, 3244], "bonded_neighbours_Å": {"Ge11": "C145 2.16, Ge27 2.48, Ge23 2.51, Ge12 2.57", "Ge15": "Ge27 2.51, Ge16 2.54, Ge31 2.55", "C145": "H148 1.08, C146 1.28, Ge11 2.16", "C146": "H147 1.08, C145 1.28"}, "loewdin_charges_e": {"Ge11": 0.24, "Ge15": -0.05, "C145": -0.25, "C146": -0.1, "mean of all atoms": 0.03}, "gap_eV": {"r²SCAN+rVV10": 0.73, "HSE06-D3(BJ)": 1.07}, "dipole_e_Å": 0.01}, {"state": "the path's end", "is": "a minimum", "energy_eV": -0.26, "lengths_Å": {"C145–Ge11": 2.01, "C146–Ge15": 2.0}, "stiff_vibrations_per_cm": [1408, 3043, 3056], "bonded_neighbours_Å": {"Ge11": "C145 2.01, Ge23 2.51, Ge27 2.53, Ge12 2.57", "Ge15": "C146 2.00, Ge27 2.50, Ge16 2.51, Ge31 2.52", "C145": "H148 1.09, C146 1.35, Ge11 2.01", "C146": "H147 1.09, C145 1.35, Ge15 2.00"}, "loewdin_charges_e": {"Ge11": 0.24, "Ge15": 0.24, "C145": -0.28, "C146": -0.33, "mean of all atoms": 0.03}, "gap_eV": {"r²SCAN+rVV10": 0.72, "HSE06-D3(BJ)": 1.07}, "dipole_e_Å": -0.16}]}, "structures": {"about": "Positions in Å of the reacting groups and the atoms that hold them, with the vacuum along +z. The slab is periodic in its plane, so two bonded atoms may be printed a cell apart. The minima and saddles are r²SCAN+rVV10's.", "the path's start": "Ge11 8.87 8.01 15.07; Ge12 11.37 7.99 15.77; Ge15 8.62 11.99 15.72; Ge16 11.00 11.99 14.90; Ge23 8.12 5.86 14.09; Ge27 8.10 10.13 14.09; Ge31 8.09 13.87 14.13; C145 7.31 7.74 16.97; C146 8.29 8.25 17.46; H147 9.11 8.70 17.98; H148 6.38 7.32 16.66", "the saddle": "Ge11 8.89 8.03 15.19; Ge12 11.40 8.02 15.76; Ge15 8.63 11.82 15.63; Ge16 11.05 11.96 14.91; Ge23 8.08 5.86 14.20; Ge27 8.14 10.04 13.93; Ge31 8.04 13.84 14.18; C145 7.85 8.85 16.89; C146 8.72 9.78 17.08; H147 9.74 9.89 17.39; H148 6.78 8.85 16.75", "the path's end": "Ge11 8.88 8.11 15.37; Ge12 11.42 8.08 15.79; Ge15 8.73 11.86 15.33; Ge16 11.19 12.03 14.85; Ge23 8.08 6.00 14.28; Ge27 8.14 9.96 13.82; Ge31 8.02 13.99 14.21; C145 8.06 9.49 16.59; C146 8.84 10.56 16.85; H147 9.88 10.44 17.16; H148 7.02 9.65 16.32"}, "run_times": ["relaxations with the learned potential PET-MAD and D3(BJ) (144 atoms): 27 s on 8 vCPUs (AMD EPYC).", "r²SCAN+rVV10 relaxation in our DFT code, with the learned potential PET-MAD choosing the steps, 7 runs (144 to 150 atoms): 69 to 563 s each on 16 vCPUs (AMD EPYC, AMD EPYC 9755, Intel Xeon).", "r²SCAN+rVV10 single point in our DFT code, with a search for lower electronic states, 8 runs (144 to 148 atoms): 153 to 2,141 s each on 16 vCPUs (AMD EPYC, Intel Xeon, Intel Xeon 6975P-C, Intel Xeon Platinum 8259CL).", "search for the step's paths with the learned potential PET-MAD and D3(BJ) (148 atoms): 841 s on 16 vCPUs (AMD EPYC).", "r²SCAN+rVV10 relaxation of a molecule in our DFT code, with the learned potential PET-MAD choosing the steps (4 atoms): 30 s on 8 vCPUs (AMD EPYC).", "r²SCAN+rVV10 single point of a molecule in our DFT code, with a search for lower electronic states (4 atoms): 27 s on 8 vCPUs (AMD EPYC).", "r²SCAN+rVV10 search for saddles and their ends in our DFT code, with the learned potential PET-MAD choosing the steps (148 atoms): 1,204 s on 16 vCPUs (Intel Xeon).", "rev-vdW-DF2 single point in our DFT code, with a search for lower electronic states, 2 runs (144 to 148 atoms): 121 to 251 s each on 16 vCPUs (AMD EPYC, Intel Xeon 6975P-C).", "RPBE single point in our DFT code, with a search for lower electronic states, 2 runs (144 to 148 atoms): 123 to 287 s each on 16 vCPUs (AMD EPYC, Intel Xeon 6975P-C).", "HSE06-D3(BJ) single point in our DFT code, with a search for lower electronic states (148 atoms): 45 s on one H100.", "rev-vdW-DF2 single point of a molecule in our DFT code, with a search for lower electronic states (4 atoms): 10 s on 8 vCPUs (AMD EPYC).", "RPBE single point of a molecule in our DFT code, with a search for lower electronic states (4 atoms): 5 s on 8 vCPUs (AMD EPYC).", "HSE06-D3(BJ) single point of a molecule in our DFT code, with a search for lower electronic states (4 atoms): 11 s on 8 vCPUs (AMD EPYC).", "HSE06-D3(BJ) single point in our DFT code, with a search for lower electronic states (144 atoms): 33 s on one H200.", "rev-vdW-DF2 single points on 3 structures in our DFT code, with a search for lower electronic states (148 atoms): 2,497 s on 16 vCPUs (Intel Xeon).", "RPBE single points on 3 structures in our DFT code, with a search for lower electronic states (148 atoms): 568 s on 16 vCPUs (Intel Xeon).", "HSE06-D3(BJ) single points on 3 structures in our DFT code, with a search for lower electronic states (148 atoms): 114 s on one H100.", "r²SCAN+rVV10 force constants by finite differences in our DFT code, 4 runs (144 to 148 atoms): 932 to 4,413 s each on 16 vCPUs (AMD EPYC, Intel Xeon).", "r²SCAN+rVV10 force constants by finite differences in our DFT code (4 atoms): 42 s on 8 vCPUs (AMD EPYC)."]}